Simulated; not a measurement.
{"formula": "LaZnSn2", "space_group": "P4/nmm", "property": "orbital make-up of the electronic states", "method": {"name": "r²SCAN, with Löwdin's projections of the states", "program": "our DFT code", "known_error": "In our tests on 61 crystals, our DFT code and VASP agreed within 0.05 eV on a centre and 1 point on a share nine times in ten, but another choice of orbitals often changes a share by 10 to 60% of itself, and typically moves a centre by 0.1 eV, or by 0.3 for an early metal's d and 0.7 for a metal's p."}, "notes": ["Our DFT code projects the states on free atoms' orbitals, made orthogonal by Löwdin's method, and our own script averages over energy, so counts and shares are approximate.", "A shell's centre is the mean energy of the middle 80% of its filled states, over all its element's atoms, and its marks are the means around their 10% and 90% points. Its count includes its share of the bonds, so a formally empty shell has one too.", "In our tests against measurement (in arXiv:1505.05245 and arXiv:2007.11150), r²SCAN put the d states of Zn and Cd 1.6 to 3.2 eV too high.", "Energies are from the Fermi level, and states are counted down to −12 eV, or −17 for La 5d, Zn 3d, Sn 5s and Sn 5p. A shell may have gaps between its marks, so its centre is a mean and needn't be a level. Weight in a distant band can pull a mark far out, and the centre too.", "Densities of states are of both spins, and are converged to about 5%, except beside narrow peaks and in dips. Those at the Fermi level are averaged over about 0.1 eV, so beside a steep edge they take in its tail.", "The rest of the states lies in shells that aren't named, such as most elements' outer s, or in no orbital, as between the atoms. Most metals' empty p shells aren't projected on, so their neighbours' counts and shares take in part of that weight.", "The d shell of La is wide enough to take in part of the neighbours' states, so its weight in the filled states and at the Fermi level can be too high.", "The f shell of La is empty in the free atom, so its count is mixed in from other states, and its weight in the filled states and at the Fermi level depends much on the projection.", "These states are calculated without spin–orbit coupling, which would split Sn 5p."], "values": {"filled_shells": {"La 5d": {"electrons_per_atom": 2.4, "centre_eV": -2.11, "lower_mark_eV": -6.9, "upper_mark_eV": -0.3}, "La 4f": {"electrons_per_atom": 0.2, "centre_eV": -1.35, "lower_mark_eV": -4.8, "upper_mark_eV": -0.2}, "Zn 3d": {"electrons_per_atom": 10.0, "centre_eV": -7.63, "lower_mark_eV": -8.0, "upper_mark_eV": -7.3}, "Sn 5s": {"electrons_per_atom": 1.5, "centre_eV": -7.03, "lower_mark_eV": -8.9, "upper_mark_eV": -3.5}, "Sn 5p": {"electrons_per_atom": 2.9, "centre_eV": -2.11, "lower_mark_eV": -5.7, "upper_mark_eV": -0.5}}, "states_at_the_fermi_level_per_eV_per_atom": 0.42, "mean_states_per_eV_per_atom_in_ranges_from_the_fermi_level": {"−1.5 to 0 eV": 0.64, "−0.3 to 0 eV": 0.48, "0 to 0.3 eV": 0.38, "0 to 1.5 eV": 0.33}, "shares_at_the_fermi_level_percent": {"Sn 5p": 49, "La 5d": 34, "La 4f": 6, "Sn 5s": 4, "Zn 3d": 1, "the rest": 7}, "states_at_the_fermi_level_per_eV_per_atom_of_its_element": {"La 5d": 0.57, "La 4f": 0.095, "Zn 3d": 0.008, "Sn 5s": 0.031, "Sn 5p": 0.41}}, "structure": {"origin_choice": 2, "cell": {"a": 4.472, "c": 10.399}, "sites": [["La", "2c", 0.25, 0.25, 0.2459], ["Zn", "2a", 0.75, 0.25, 0], ["Sn", "2b", 0.75, 0.25, 0.5], ["Sn", "2c", 0.25, 0.25, 0.8425]], "relaxed_in": "r²SCAN", "starting_structure": "a calculated one from the Alexandria database"}, "ground_state": {"method": "r²SCAN", "program": "our DFT code", "energy_above_hull_meV_per_atom": 35, "magnetic_order": "none"}, "notes_on_the_results": {"notes": ["Within 1.5 eV of the Fermi level the density of states, per eV and atom and averaged over about 0.1 eV, is highest (0.93) at −0.60 eV. It stays above half of that from −0.83 to −0.18 eV. Within 1.5 eV of the Fermi level it is lowest (0.15) at +0.90 eV."]}, "run_times": {"this_property": ["Our DFT code, r²SCAN single point with density of states (8 atoms, 256 k-points, 1,575-point k-mesh for the density of states): 16 s on 16 vCPUs (AMD EPYC)."]}}